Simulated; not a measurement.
{"formula": "K2CrO4", "space_group": "Pnma", "property": "the phonon spectrum, its stability, and the vibrational entropy and zero-point energy", "method": {"name": "harmonic phonons, starting from the crystal as relaxed in r²SCAN", "program": "dft", "settings": {"functional": "r2SCAN"}, "run_in": "r²SCAN", "as_run": ["Harmonic phonons with r²SCAN, by frozen waves at 8 distinct wavevectors, interpolated by phonopy from a superlattice that is at least 11 Å across. One more wave was calculated, where the interpolation was imaginary. The LO–TO splitting is from Born charges and ε∞ found by perturbation theory with r²SCAN."], "by_quantity": ["highest phonon at Γ without LO–TO splitting: r²SCAN, harmonic"], "in_general": "Force constants come from frozen waves, after relaxing the crystal again if the functional is another, and the LO–TO splitting from Born charges. Anharmonicity is left out, so a structure that heat keeps stable can have imaginary modes. Soft modes depend strongly on the cell, and therefore on the functional. Nine in ten simple crystals' entropies lie within 6% of measured ones (76 tests; CRC Handbook; Robie and Hemingway, 1995). The DFT code gives the forces and Born charges. Our own scripts find the force constants and frequencies at the calculated wavevectors. phonopy interpolates between them, and the scripts sum over its modes."}, "notes": ["Dispersion: every mode's frequency in cm⁻¹ along three lines from Γ, in the reciprocal axes of the conventional cell, up to the wave that doubles the primitive cell. A point with * is interpolated. At ζ = 0 the modes have the field of a long wave along that line."], "caution": "Some of these results are doubtful; see the notes after them.", "values": {"has_no_imaginary_phonon_by_r²SCAN": null, "lowest_optical_phonon_at_Γ_(negative_if_imaginary)_by_r²SCAN_in_cm⁻¹": 24, "highest_phonon_at_Γ_without_the_LO_shift_by_r²SCAN_in_cm⁻¹": 976, "lowest_phonon_among_the_waves_that_double_the_cell_(negative_if_imaginary)_by_r²SCAN_in_cm⁻¹": 11, "most_imaginary_phonon_(negative_or_0_if_there_is_none)_by_r²SCAN_in_cm⁻¹": null, "top_of_the_phonon_spectrum_by_r²SCAN_in_cm⁻¹": 992, "mean_phonon_frequency_by_r²SCAN_in_cm⁻¹": null, "ratio_of_the_lowest_phonon_gap's_upper_edge_to_its_lower_(1_if_there_is_no_gap)_by_r²SCAN": null, "zero-point_energy_by_r²SCAN_in_meV_per_atom": null, "vibrational_entropy_at_298_K_by_r²SCAN_in_J/(K·mol_of_atoms)": null, "harmonic_heat_capacity_at_298_K_by_r²SCAN_in_J/(K·mol_of_atoms)": null}, "structure": {"cell": {"a": 7.632, "b": 5.857, "c": 10.349}, "sites": [["K", "4c", 0.0125, 0.25, 0.1978], ["K", "4c", 0.3363, 0.25, 0.9157], ["Cr", "4c", 0.2713, 0.25, 0.5782], ["O", "4c", 0.1996, 0.25, 0.4282], ["O", "4c", 0.4856, 0.25, 0.581], ["O", "8d", 0.1962, 0.0214, 0.6513]], "relaxed_in": "r²SCAN", "starting_structure": "a measured one from the Crystallography Open Database"}, "notes_on_the_results": {"notes": ["Harmonic phonons with r²SCAN, by frozen waves at 8 distinct wavevectors, interpolated by phonopy from a superlattice that is at least 11 Å across. One more wave was calculated, where the interpolation was imaginary. The LO–TO splitting is from Born charges and ε∞ found by perturbation theory with r²SCAN.", "Stability: not settled. The lowest mode is 4i cm⁻¹ at q = (0, 0, 1/5). That is within the calculation's noise of zero. It has 38% of its kinetic energy on K, 37% on O and 25% on Cr, and moves the atoms mostly along b. O moves furthest. Here q is in the reciprocal axes of the conventional cell.", "At Γ the optical modes are at 24, 35, 46, 54, 57, 59, 63, 69, 70, 79, 85, 87, 88, 91, 94, 95, 97, 98, 109, 109, 112 (×2), 112, 114, 115, 119, 121, 122, 122, 124, 133, 137, 140, 142, 145, 145, 145, 147, 158, 160, 164, 166, 173, 180, 180, 351, 353, 357, 357, 358, 362, 363, 368, 396, 399, 401, 401, 402, 403, 404, 409, 414, 416, 418, 419, 906, 910, 912, 913, 917, 921, 921, 921, 923, 925, 928, 931, 947, 950, 963 and 976 cm⁻¹. That is without the field of a longitudinal wave, with which the highest is 992 cm⁻¹. No mode elsewhere is higher.", "On the zone's boundary, where a wave doubles the cell, the lowest mode at each point is 11 cm⁻¹ at q = (0, 0, 1/2), 30 cm⁻¹ at q = (1/2, 0, 0), 32 cm⁻¹ at q = (0, 1/2, 1/2), 38 cm⁻¹ at q = (0, 1/2, 0), 48 cm⁻¹ at q = (1/2, 0, 1/2), 56 cm⁻¹ at q = (1/2, 1/2, 1/2) and 65 cm⁻¹ at q = (1/2, 1/2, 0).", "The following don't count as values, since they need every mode to be real, which is in doubt. With every imaginary mode taken as a real one of the same size, the sums over the zone give a mean frequency of 333 cm⁻¹, a zero-point energy of 61.9 meV per atom, and at 298 K an entropy of 27.8 and a heat capacity of 19.5 J/(K·mol of atoms). The lowest gap in the spectrum runs from 217 to 351 cm⁻¹.", "Along (ζ, 0, 0), ζ = 0: 0 (×3), 24, 35, 46, 54, 57, 59, 63, 69, 70, 79, 85, 87, 88, 91, 94, 95, 97, 98, 109, 109, 112 (×2), 112, 114, 117, 119, 121, 122, 123, 124, 133, 137, 140, 142, 145, 145, 145, 151, 158, 160, 164, 166, 180, 180, 217, 351, 353, 357, 357, 358, 362, 363, 368, 396, 399, 401 (×2), 402, 403, 404, 409, 416, 417, 418, 419, 906, 910, 913, 913, 917, 921, 921, 921, 923, 925, 928, 947, 950, 963, 976, 992; ζ = 1/4*: 22, 25, 27, 46, 48, 51, 55, 58, 63, 69, 70, 76, 79, 80, 81, 91, 91, 94, 97, 99, 100, 108, 110, 112, 112, 113, 114, 115, 118, 120, 122, 123, 125, 133, 136, 139, 141, 143, 143, 145, 149, 158, 161, 164, 167, 177, 185, 210, 352, 354, 357, 357, 360, 361, 362, 369, 396, 397, 398, 399, 404, 405, 406, 409, 414, 414, 415, 417, 907, 910, 913, 913, 918, 921, 921, 922 (×2), 923, 932, 945, 958, 967, 973, 989; ζ = 1/2: 30 (×2), 48 (×2), 51 (×2), 62 (×2), 74 (×2), 74 (×2), 84 (×2), 85 (×2), 93 (×2), 99 (×2), 103 (×2), 108 (×2), 113 (×2), 115 (×2), 117 (×2), 118 (×2), 134 (×2), 136 (×2), 142 (×2), 144 (×2), 151 (×2), 163 (×2), 171 (×2), 196 (×2), 354 (×2), 358 (×2), 359 (×2), 367 (×2), 396 (×2), 398 (×2), 406 (×2), 408 (×2), 411 (×2), 415 (×2), 908 (×2), 914 (×2), 919 (×2), 921 (×2), 922 (×2), 938 (×2), 967 (×2), 980 (×2).", "Along (0, ζ, 0), ζ = 0: 0 (×3), 24, 35, 46, 54, 59, 62, 63, 69, 70, 79, 85, 87, 88, 91, 94, 95, 97, 98, 109, 109, 112, 112, 114, 115, 119, 121, 122, 122, 124, 125, 133, 137, 142, 145, 145, 145, 147, 158, 160, 164, 166, 173, 180, 180, 189, 351, 354, 357, 357, 358, 362, 363, 368, 396, 400, 401 (×2), 402, 403, 404, 409, 414, 416, 418, 419, 906, 910, 912, 913, 917, 921, 921, 923, 925, 928, 931, 947, 950, 963, 976, 982; ζ = 1/4*: 16, 32, 33, 47, 53, 60, 61, 68, 70, 70, 77, 80, 83, 87, 90, 91, 93, 96, 96, 101 (×2), 103, 104, 109, 110, 114, 116, 117, 118, 119, 119, 120, 130, 134, 137, 139, 145, 149, 151, 153, 157, 160, 163, 165, 172, 178, 180, 181, 353, 354, 355, 359, 360, 361, 362, 367, 394, 398, 399, 400, 402, 405, 405, 409, 413, 415, 417, 418, 907, 910, 912 (×2), 918, 920, 920, 923, 930, 935, 935, 943, 951, 956, 976, 983; ζ = 1/2: 38 (×2), 45 (×2), 68 (×2), 74 (×2), 76 (×2), 81 (×2), 88 (×2), 91 (×2), 93 (×2), 96 (×2), 103 (×2), 109 (×2), 113 (×2), 119 (×2), 121 (×2), 123 (×2), 128 (×2), 134 (×2), 153 (×2), 156 (×2), 158 (×2), 160 (×2), 170 (×2), 180 (×2), 353 (×2), 356 (×2), 361 (×2), 364 (×2), 394 (×2), 399 (×2), 403 (×2), 409 (×2), 414 (×2), 418 (×2), 911 (×2), 911 (×2), 917 (×2), 922 (×2), 937 (×2), 939 (×2), 952 (×2), 980 (×2).", "Along (0, 0, ζ), ζ = 0: 0 (×3), 24, 35, 46, 54, 57, 62, 63, 69, 70, 79, 85, 87, 88, 91, 94, 97, 98, 108, 109, 109, 112 (×2), 112, 114, 115, 119, 121, 122, 122, 124, 133, 137, 140, 142, 145, 145, 147, 152, 158, 164, 166, 173, 177, 180, 204, 351, 353, 357, 357, 358, 362, 363, 368, 396, 399, 401, 402, 402, 403, 404, 409, 414, 416, 418, 419, 906, 912, 913, 913, 917, 921, 921, 921, 923, 928, 931, 947, 949, 963, 976, 978; ζ = 1/6*: 4i, 14, 22, 23, 38, 51, 56, 58, 61, 64, 68, 69, 79, 83, 83, 89, 94, 95, 95, 98, 108, 108, 109, 112, 112, 112, 113, 115, 118, 119, 121, 123, 123, 134, 134, 140, 142, 144, 145, 151, 151, 159, 166, 166, 174, 177, 179, 202, 351, 353, 357, 358, 358, 361, 363, 368, 397, 399, 400, 401, 403, 403, 404, 408, 414, 415, 418, 419, 907, 912, 913, 913, 918, 921, 921, 922, 923, 926, 934, 945, 951, 963, 976, 978; ζ = 1/4*: 3i, 20 (×2), 34, 40, 55, 58, 59, 60, 67, 67, 68, 78, 80, 81, 90, 92, 95, 98, 98, 107, 108, 108, 110, 112 (×2), 113, 115, 117, 118, 120, 122, 124, 132, 135, 140, 142, 145, 145, 151, 153, 160, 165, 168, 176, 177, 180, 200, 352, 353, 357, 358, 358, 361, 363, 368, 397, 398, 400, 401, 403, 403, 405, 408, 414, 415, 418, 419, 907, 911, 913, 913, 918, 921, 921, 922, 923, 924, 935, 944, 953, 962, 976, 978; ζ = 1/2: 11 (×2), 36 (×2), 62 (×2), 62 (×2), 64 (×2), 65 (×2), 74 (×2), 79 (×2), 93 (×2), 100 (×2), 104 (×2), 108 (×2), 112 (×2), 114 (×2), 117 (×2), 118 (×2), 127 (×2), 138 (×2), 144 (×2), 148 (×2), 158 (×2), 167 (×2), 177 (×2), 190 (×2), 353 (×2), 358 (×2), 360 (×2), 365 (×2), 397 (×2), 400 (×2), 403 (×2), 406 (×2), 414 (×2), 418 (×2), 909 (×2), 913 (×2), 920 (×2), 921 (×2), 923 (×2), 940 (×2), 958 (×2), 977 (×2)."], "on_the_method": {"caveats": ["Stability: not settled.", "The following don't count as values, since they need every mode to be real, which is in doubt. With every imaginary mode taken as a real one of the same size, the sums over the zone give a mean frequency of 333 cm⁻¹, a zero-point energy of 61.9 meV per atom, and at 298 K an entropy of 27.8 and a heat capacity of 19.5 J/(K·mol of atoms)."]}}, "run_times": {"this_calculation": ["r²SCAN single point (28 atoms, 64 k-points): 66 s on 4 vCPUs (Intel Xeon).", "r²SCAN single point, 124 runs: from 23 s (28 atoms, 90 k-points) to 20 min (140 atoms, 18 k-points) on 16 vCPUs, summing to 7.4 h.", "r²SCAN DFPT permittivity and Born charges with their ground state (28 atoms, 24 k-points): 5.1 min on 16 vCPUs (AMD EPYC).", "phonopy, phonon spectrum and thermal properties from given force constants (28 atoms): 5 s on 4 vCPUs (AMD EPYC).", "phonopy, phonon dispersion from given force constants (28 atoms): 2 s on 4 vCPUs (AMD EPYC).", "Together these used 120 vCPU-hours."]}}